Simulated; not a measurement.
{"series": "the passivants of one O vacancy (at O68, a vacancy of O) in a stack of amorphous SiO₂ on amorphous InGaZnO₄ (model 2), by the passivant", "what_changes": "the passivant", "about": "These values are gathered from the members' own records, and the series may have further members that aren't given here. A pair of members is compared in the methods that have both. The methods disagree on it if two put it in opposite orders, each by more than any stated margin, and it's otherwise too close to tell if one is within that margin. Signs are counted likewise. A percentage is null where the mean size is within the margin. Agreement between methods doesn't show that they're right.", "quantities": [{"quantity": "the binding energy against the free atoms or radicals, in eV, with the Fermi level at mid-gap in amorphous InGaZnO₄", "methods_and_checks": ["Plane-wave PAW DFT, with waves that fade out about a cutoff of 510 eV and end at 561, the one k-point (¼, ¼, ¼) and 0.01 eV of Gaussian smearing. The meta-GGA r²SCAN and the screened hybrid HSE06 each relaxed all the atoms, at a fixed lattice. The learned potential PET-MAD proposed the forms. Each defect is in its lowest held charge, and a group such as OH is whole unless a note says otherwise. A layer's band edges are calculated apart, in the same functional on a k-mesh, and lined up by the potential at its inner atoms. They are the bulk material's, and lack a thin layer's confinement, though a monolayer's are those of the lone sheet. A crystal's have r²SCAN's shift from spin–orbit coupling, which nothing else has, and a glass's lie in the tails of its bands. Against 10 measured activation energies of H₂'s reaction with dangling bonds and of the H's loss, with zero-point terms, HSE06 was 0.35 eV off on average (16% of their size). That missed our marks, but beat predicting no change between like cases. The others' mean misses were: HISS 0.36 eV (17%), r²SCAN 0.39 eV (18%). At the Si and Ge of a channel, its barriers counted from H₂ in the gas were on average 0.33 eV too low (21%), and its energies to free an H atom 0.48 eV too high (18%). Some of the measured barriers count from H₂ dissolved in the oxide, which could move that first error by 0.1 eV (6%) either way. Those are all in Si, SiGe, SiC or SiO₂, and no other material's, passivant's or step's energy was checked. r²SCAN's anharmonic X–H stretches were on average 2.6% from 12 measured ones, some of them on free surfaces. That failed our check, as it did no better between like cases than predicting no change. Against 10 measured levels of dangling bonds at Si and SiC under SiO₂, HSE06 was 0.58 eV off on average (28% of the gap). That failed our check, as it did no better between like cases than predicting no change. On Si its +1/0 levels were on average 0.31 eV too low (28%), and its 0/−1 levels 0.13 eV too high (12%). On SiC those of a C adatom over a second-layer C, which may not be the measured centre, were 2.01 eV too high (62%). Against 46 measured levels of main-group defects in bulk crystals, placed in the middle of such stacks' channels, HSE06 gave a value for 43, and was 0.13 eV off on average (7% of the gap). That missed our marks, but beat predicting no change between like cases. Against 24 measured levels of transition metals placed likewise, HSE06 was 0.18 eV off on average (13% of the gap). That passed our check. Against 9 measured levels in insulators, which are less surely assigned, HSE06 gave a value for 7, and was 0.54 eV off on average (8% of the insulator's calculated gap), mostly too low. That missed our marks, but beat predicting no change between like cases. Against 36 measured valence offsets at insulators, HSE06 was 0.73 eV off on average (36% of their size), mostly too low. That missed our marks, but beat predicting no change between like cases. HSE06's isotropic hyperfine couplings were a median of 22% from 9 measured ones. That missed our marks, but beat predicting no change between like cases. For amorphous SiO₂ on amorphous InGaZnO₄ (model 2), the HSE06 barrier for holes from amorphous InGaZnO₄ into amorphous SiO₂, as a mean over its interfaces, is 0.48 eV (30%) under one laboratory's measurement."], "members": [{"member": "F", "note": "At mid-gap HSE06 has the charge +2 when bare, and +1 with the passivant. Bare: In HSE06's charge +2 the atoms that have moved or rebonded reach nearly or right across the cell, so that form may need its own periodic images. ", "HSE06": 3.17, "HISS": 3.28, "r²SCAN": 3.85}, {"member": "H", "note": "At mid-gap HSE06 has the charge +2 when bare, and +3 with the passivant. Bare: In HSE06's charge +2 the atoms that have moved or rebonded reach nearly or right across the cell, so that form may need its own periodic images. In HSE06's charge +3 the passivant has left the vacancy's neighbours, and bonds only to O109. That charge's energies and levels are those of the open vacancy with the passivant beside it. ", "HSE06": 3.5, "HISS": 3.56, "r²SCAN": 3.16}], "agreement": {"margin": 0.05, "all methods": {"on_each_member's_sign": {"agree": 2, "disagree": 0}, "on_each_pair's_order": {"agree": 0, "disagree": 1}}, "HISS against HSE06": {"on_each_member's_sign": {"agree": 2, "disagree": 0}, "on_each_pair's_order": {"agree": 1, "disagree": 0}, "mean_difference": 0.085, "mean_absolute_difference_as_percent_of_the_mean_size": 2.5, "mean_absolute_difference_in_changes_between_members_as_percent_of_their_mean_size": 15.2}, "r²SCAN against HSE06": {"on_each_member's_sign": {"agree": 2, "disagree": 0}, "on_each_pair's_order": {"agree": 0, "disagree": 1}, "mean_difference": 0.17, "mean_absolute_difference_as_percent_of_the_mean_size": 15.3, "mean_absolute_difference_in_changes_between_members_as_percent_of_their_mean_size": 309.1}}}, {"quantity": "the energy that passivation takes up, in eV, with atoms exchanged with their elements and the Fermi level at mid-gap in amorphous InGaZnO₄", "methods_and_checks": ["Plane-wave PAW DFT, with waves that fade out about a cutoff of 510 eV and end at 561, the one k-point (¼, ¼, ¼) and 0.01 eV of Gaussian smearing. The meta-GGA r²SCAN and the screened hybrid HSE06 each relaxed all the atoms, at a fixed lattice. The learned potential PET-MAD proposed the forms. Each defect is in its lowest held charge, and a group such as OH is whole unless a note says otherwise. A layer's band edges are calculated apart, in the same functional on a k-mesh, and lined up by the potential at its inner atoms. They are the bulk material's, and lack a thin layer's confinement, though a monolayer's are those of the lone sheet. A crystal's have r²SCAN's shift from spin–orbit coupling, which nothing else has, and a glass's lie in the tails of its bands. Against 10 measured activation energies of H₂'s reaction with dangling bonds and of the H's loss, with zero-point terms, HSE06 was 0.35 eV off on average (16% of their size). That missed our marks, but beat predicting no change between like cases. The others' mean misses were: HISS 0.36 eV (17%), r²SCAN 0.39 eV (18%). At the Si and Ge of a channel, its barriers counted from H₂ in the gas were on average 0.33 eV too low (21%), and its energies to free an H atom 0.48 eV too high (18%). Some of the measured barriers count from H₂ dissolved in the oxide, which could move that first error by 0.1 eV (6%) either way. Those are all in Si, SiGe, SiC or SiO₂, and no other material's, passivant's or step's energy was checked. r²SCAN's anharmonic X–H stretches were on average 2.6% from 12 measured ones, some of them on free surfaces. That failed our check, as it did no better between like cases than predicting no change. Against 10 measured levels of dangling bonds at Si and SiC under SiO₂, HSE06 was 0.58 eV off on average (28% of the gap). That failed our check, as it did no better between like cases than predicting no change. On Si its +1/0 levels were on average 0.31 eV too low (28%), and its 0/−1 levels 0.13 eV too high (12%). On SiC those of a C adatom over a second-layer C, which may not be the measured centre, were 2.01 eV too high (62%). Against 46 measured levels of main-group defects in bulk crystals, placed in the middle of such stacks' channels, HSE06 gave a value for 43, and was 0.13 eV off on average (7% of the gap). That missed our marks, but beat predicting no change between like cases. Against 24 measured levels of transition metals placed likewise, HSE06 was 0.18 eV off on average (13% of the gap). That passed our check. Against 9 measured levels in insulators, which are less surely assigned, HSE06 gave a value for 7, and was 0.54 eV off on average (8% of the insulator's calculated gap), mostly too low. That missed our marks, but beat predicting no change between like cases. Against 36 measured valence offsets at insulators, HSE06 was 0.73 eV off on average (36% of their size), mostly too low. That missed our marks, but beat predicting no change between like cases. HSE06's isotropic hyperfine couplings were a median of 22% from 9 measured ones. That missed our marks, but beat predicting no change between like cases. For amorphous SiO₂ on amorphous InGaZnO₄ (model 2), the HSE06 barrier for holes from amorphous InGaZnO₄ into amorphous SiO₂, as a mean over its interfaces, is 0.48 eV (30%) under one laboratory's measurement."], "members": [{"member": "F", "note": "At mid-gap HSE06 has the charge +2 when bare, and +1 with the passivant. Bare: In HSE06's charge +2 the atoms that have moved or rebonded reach nearly or right across the cell, so that form may need its own periodic images. ", "HSE06": -2.39, "HISS": -2.63, "r²SCAN": -3.0}, {"member": "H", "note": "At mid-gap HSE06 has the charge +2 when bare, and +3 with the passivant. Bare: In HSE06's charge +2 the atoms that have moved or rebonded reach nearly or right across the cell, so that form may need its own periodic images. In HSE06's charge +3 the passivant has left the vacancy's neighbours, and bonds only to O109. That charge's energies and levels are those of the open vacancy with the passivant beside it. "}]}]}